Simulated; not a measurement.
{"formula": "Cd2CoF6", "space_group": "P4_2/mnm", "property": "relaxed structure and formation energy", "method": {"name": "r²SCAN+U (U = 2.3 eV on Co)", "program": "dft", "known_error": "On oxides and halides with a U in our tests, it missed measured formation enthalpies by 0.03 eV per atom and volumes by 1% on average. Its competing phases and elements may have used any of our builds. Put on one zero, their energies agreed within 0.13 meV per atom in nine of ten, but about one magnetic run in fifty ended in another state."}, "notes": ["A learned potential took the relaxation's first steps, and DFT finished it. No distortion of lower symmetry was looked for, except any that an order of spins or orbitals brings, so the crystal may be unstable against one.", "The hull is built from a list of measured and predicted phases of these elements, in the same method. Most of those were relaxed by a learned potential and then loosely by DFT, which in a few left the potential's cell as it was.", "The energies of the metals with a U, and of O₂, F₂ and Cl₂, each have a shift that is fitted to measured formation enthalpies.", "In our tests on fluorides of Cr and Co, the method favoured the metal's higher valence by about 0.2 eV per metal atom, which bears on the energy above the hull.", "A label such as F1 counts that element's sites, in the structure's order.", "The formation energy is relative to hcp Cd, Co's fitted energy and F₂'s fitted energy.", "Our list of phases has no other structure of this formula, so none was compared.", "Its gap is called direct or indirect in the zone of the magnetic cell, which is twice as large as the crystal's primitive cell and folds its bands.", "In our tests on five chlorides and bromides, the gap in r²SCAN with a U was up to 1.5 eV too narrow. We have tested no fluoride, whose gap may be several eV too narrow.", "r²SCAN+U can choose the wrong magnetic order, or give one to a crystal that really has none."], "caution": "Some of these results are doubtful; see the notes after them.", "values": {"formation_energy_eV_per_atom": -2.423, "energy_above_hull_meV_per_atom": 38, "band_gap_eV": 2.51, "gap_is_direct": true, "least_direct_gap_eV": 2.51, "density_g_per_cm3": 5.25, "volume_Å3_per_atom": 13.98, "magnetic_order": "antiferromagnetic", "kind_of_order_is_decided_in_this_method": false, "net_moment_μB_per_formula_unit": 0.0, "dimensions_of_bonding": 3, "is_polar": false, "nearest_neighbours_Å": {"Co–F": 2.03, "Cd–F": 2.2}, "neighbours": {"Cd": "6 F (2 at 2.20, 2 at 2.24 and 2 at 2.25 Å) [CdF₆ octahedron, angles 72 to 103°]", "Co": "6 F (2 at 2.03 and 4 at 2.06 Å) [CoF₆ octahedron, angles 79 to 101°]", "F1": "1 Co at 2.03 Å and 2 Cd at 2.25 Å", "F2": "1 Co at 2.06 Å and 2 Cd at 2.20 and 2.24 Å"}, "shortest_distances_of_other_pairs_Å": {"Cd–Cd": 3.39, "Cd–Co": 3.41}, "lowest_mixture_of_other_formulas": [{"formula": "CdF2", "space_group": "Fm-3m", "share_of_atoms": 0.667, "formation_energy_eV_per_atom": -2.509, "structure_is_from": "the Materials Project"}, {"formula": "CoF2", "space_group": "P4_2/mnm", "share_of_atoms": 0.333, "formation_energy_eV_per_atom": -2.363, "structure_is_from": "the Materials Project"}], "energy_above_that_mixture_meV_per_atom": 38}, "structure": {"cell": {"a": 4.967, "c": 10.204}, "sites": [["Cd", "4e", 0, 0, 0.3341], ["Co", "2a", 0, 0, 0], ["F", "4f", 0.2896, 0.2896, 0], ["F", "8j", 0.3134, 0.3134, 0.3442]], "relaxed_in": "r²SCAN+U (U = 2.3 eV on Co)", "before_relaxation": {"source": "a calculated one from the Alexandria database", "space_group": "P4_2/mnm", "cell": {"a": 5.056, "c": 10.319}, "sites": [["Cd", "4e", 0, 0, 0.3342], ["Co", "2a", 0, 0, 0], ["F", "4f", 0.2882, 0.2882, 0], ["F", "8j", 0.3139, 0.3139, 0.3449]]}}, "notes_on_the_results": {"notes": ["The lowest orders that were compared lie within 1 meV per magnetic atom of each other, so in this method the crystal would order only below about 10 K, if at all, unless other pairs of spins couple more strongly.", "Through its 6 F, Cd shares edges with 1 Cd and 1 Co, and corners with 4 Cd (Cd–F–Cd 123°) and 4 Co. Through its 6 F, Co shares edges with 2 Cd, and corners with 8 Cd.", "The magnetic order is undecided, since the lowest states are too close to rank with confidence.", "The gap depends on the order: in r²SCAN+U and on the same k-points, another state, with a net moment of 3.0 μB per formula unit, has a gap that is 0.08 eV narrower.", "Occupations of the d shells' natural orbitals, out of 1 for each spin, with U = 2.3 eV on Co: Co, majority 1.00 × 4, 0.99 and minority 1.00 × 2, 0.08 × 2, 0.03.", "The electrons with a U may settle in several states, and this is the lowest that a search found in this cell."]}, "run_times": {"relaxation_and_ground_state": ["The learned potential PET-OMat, first guess at the structure, which DFT may not use (18 atoms): 6 s on 4 vCPUs (Intel Xeon).", "r²SCAN+U single point, 10 runs: from 8 s (18 atoms, 75 k-points, light settings) to 66 s (36 atoms, 12 k-points, spin-polarised, light settings) on 4 vCPUs (Intel Xeon), summing to 4.6 min.", "r²SCAN+U single point, 5 runs (36 atoms, spin-polarised): from 11 s (32 k-points, light settings) to 49 s (72 k-points) on 16 vCPUs, summing to 2.0 min.", "r²SCAN+U search for the lowest filling of the orbitals, 2 runs (spin-polarised, light settings): 47 s (36 atoms, 4 k-points) and 57 s (18 atoms, 8 k-points) on 4 vCPUs (Intel Xeon).", "r²SCAN+U relaxation (18 atoms, 75 k-points, spin-polarised, 5 steps): 14 s on 16 vCPUs (Intel Xeon).", "r²SCAN+U single point with band energies, 2 runs (36 atoms, 72 k-points, spin-polarised): 58 s (bands at 4 k-points) and 2.4 min (bands at 58 k-points) on 16 vCPUs (Intel Xeon).", "Together these used 1.9 vCPU-hours."]}}